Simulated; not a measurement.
{"formula": "Mg2ZnP2", "space_group": "P3m1", "property": "Raman spectrum", "method": {"name": "harmonic modes at Γ, from force constants, Born charges and Raman tensors by perturbation theory in r²SCAN, with Placzek's formula for a powder's areas at 532 nm and 300 K, off resonance", "program": "The DFT code, with our own scripts for the modes, their symmetries and their areas", "known_error": "In our tests on 40 insulators, half of 110 measured Raman lines were met within 1.4%, and nine in ten within 7%; the line of largest area was the one that is measured strongest in 8 of 10 crystals (whose spectra we took from memory), and no efficiency was set against a measured one."}, "notes": ["Strongest means of largest area. Widths aren't calculated, and a narrow line may stand taller.", "Only a few kinds of bond are examined in naming a mode's motion, so it may also stretch others.", "Stability away from Γ wasn't calculated.", "The remaining notes are on the crystal's structure and ground state.", "The gap in r²SCAN is typically 20 to 30% too narrow, by our tests."], "caution": "Some of these results are doubtful; see the notes after them.", "structure": {"cell": {"a": 4.015, "c": 6.551}, "sites": [["Mg", "1a", 0, 0, 0], ["Mg", "1b", "1/3", "2/3", 0.3596], ["Zn", "1c", "2/3", "1/3", 0.7272], ["P", "1a", 0, 0, 0.6099], ["P", "1c", "2/3", "1/3", 0.1335]], "relaxed_in": "r²SCAN", "starting_structure": "a calculated one from the Materials Project"}, "values": {"lines_allowed_by_symmetry": 8, "strongest_line_cm-1": 279, "strongest_line_percent_of_area": 62, "strongest_line_efficiency_1e-9_per_cm_per_sr": 2400, "total_efficiency_1e-9_per_cm_per_sr": 3800, "lines": [{"frequency_cm-1": 121, "symmetry": "E", "area_percent_of_strongest": 26, "kinetic_energy_and_motion": "Mg 43%, Zn 30%, P 27%"}, {"frequency_cm-1": 141, "symmetry": "A1", "area_percent_of_strongest": 10, "kinetic_energy_and_motion": "Zn 56%, P 35%; stretches Zn–P"}, {"frequency_cm-1": 175, "symmetry": "E", "area_percent_of_strongest": 8, "kinetic_energy_and_motion": "Mg 74%, P 23%; stretches Mg–P"}, {"frequency_cm-1": 228, "symmetry": "A1", "area_percent_of_strongest": 2, "kinetic_energy_and_motion": "Mg 74%, P 19%; stretches Mg–P"}, {"frequency_cm-1": 235, "symmetry": "E", "area_percent_of_strongest": 6, "kinetic_energy_and_motion": "P 69%, Zn 30%; stretches Zn–P"}, {"frequency_cm-1": 279, "symmetry": "A1", "area_percent_of_strongest": 100, "kinetic_energy_and_motion": "P 85%"}, {"frequency_cm-1": 344, "symmetry": "A1", "area_percent_of_strongest": 6, "kinetic_energy_and_motion": "Mg 75%, P 25%; stretches Mg–P"}, {"frequency_cm-1": 363, "symmetry": "E", "area_percent_of_strongest": 5, "kinetic_energy_and_motion": "Mg 55%, P 45%; stretches Mg–P"}], "optical_modes_by_where_symmetry_allows_them": {"Raman and infrared": "4A1 + 4E"}, "mean_electronic_permittivity": 9.3}, "ground_state": {"method": "r²SCAN", "program": "dft", "energy_above_hull_meV_per_atom": 15, "magnetic_order": "none"}, "notes_on_the_results": {"notes": ["In the vibration at 279 cm⁻¹, with the largest move of an atom taken as 0.1 Å, the first-order changes of length include +0.03 to +0.10 Å for Zn–P (2.44 to 2.66 Å long, and changing most at 2.66) and −0.08 to +0.05 Å for Mg–P (2.48 to 2.84 Å long, and changing most at 2.84).", "For the three strongest lines, the sites with at least 15% of the kinetic energy are: P2 (45%) and P1 (40%) in the A1 line at 279 cm⁻¹; Mg2 (34%) and Zn (30%) in the E line at 121 cm⁻¹; Zn (56%) and P2 (22%) in the A1 line at 141 cm⁻¹. An element's sites are numbered in the structure's order.", "With a least direct gap of only 1.89 eV in r²SCAN, the Raman strengths are rough, and in our test a gap of 1.2 eV gave ZnO the wrong strongest line. They grow fast as a gap narrows, so any error in the gap shows in them, and a laser of 2.33 eV that is near the real gap, or above it, gives other strengths, by resonance.", "Polar modes are given at their transverse frequencies, with only the Raman area that is scattered within about 15 cm⁻¹ of those. Their longitudinal and oblique waves scatter at other frequencies, up to 408 cm⁻¹, and are left out of the lines, the total and the shares."]}, "run_times": {"this_property": ["r²SCAN DFPT Γ-point phonons, permittivity and Born charges with their ground state (5 atoms, 196 k-points, 600-point k-mesh for the density and further k-points of its own for the field's response): 52 s on 4 vCPUs (AMD EPYC 9R45).", "r²SCAN DFPT Raman tensors and χ⁽²⁾ with their ground state (5 atoms, 144 k-points, 1,352-point k-mesh for the density and further k-points of its own for the field's response): 1.7 min on 16 vCPUs (AMD EPYC).", "Together these used 30 vCPU-minutes."]}}